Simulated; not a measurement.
{"formula": "HfPdAu", "space_group": "C2/m", "property": "electric field gradients and quadrupole couplings", "method": {"name": "r²SCAN", "program": "our DFT code", "known_error": "These runs use's own PAW data, which differ from the ground state's."}, "notes": ["The gradients are for atoms at rest. Vzz is the tensor's principal value of largest size. A coupling is the size of eQVzz/h, for the isotope's tabulated quadrupole moment Q (Stone, IAEA, INDC(NDS)-0833, 2021). A site's number counts its element's sites in the structure's order.", "Spin–orbit coupling is left out, which can move the gradients at and beside Hf and Au. In our tests it moved some heavy elements' by next to nothing, and Bi's in Bi₂Se₃ by over half."], "caution": "Some of these results are doubtful; see the notes after them.", "structure": {"cell": {"a": 9.318, "b": 3.497, "c": 6.957, "beta": 111.69}, "sites": [["Hf", "2a", 0, 0, 0], ["Hf", "2c", 0, 0, 0.5], ["Pd", "4i", 0.3402, 0, 0.1687], ["Au", "4i", 0.3339, 0, 0.6713]], "relaxed_in": "r²SCAN", "starting_structure": "a calculated one from the Alexandria database"}, "values": {"sites": {"Hf1": {"Vzz_1e21_V_per_m2": 2.54, "asymmetry": 0.74, "isotope": "177Hf", "quadrupole_coupling_size_MHz": 207, "highest_NQR_line_MHz": 41.7}, "Hf2": {"Vzz_1e21_V_per_m2": -3.86, "asymmetry": 0.5, "isotope": "177Hf", "quadrupole_coupling_size_MHz": 315, "highest_NQR_line_MHz": 65.7}, "Pd": {"Vzz_1e21_V_per_m2": -6.25, "asymmetry": 0.31, "isotope": "105Pd", "quadrupole_coupling_size_MHz": 99.7, "highest_NQR_line_MHz": 29.4}, "Au": {"Vzz_1e21_V_per_m2": -18.6, "asymmetry": 0.21, "Vzz_axis": "along its bonds to Hf and Pd", "isotope": "197Au", "quadrupole_coupling_size_MHz": 246, "highest_NQR_line_MHz": 124}}}, "ground_state": {"method": "r²SCAN", "program": "our DFT code", "energy_above_hull_meV_per_atom": 12, "magnetic_order": "none"}, "notes_on_the_results": {"notes": ["By Löwdin's projections in our DFT code, Au's d orbitals hold 9.53 electrons, and dxy + dx²−y² − (dxz + dyz)/2 − dz² is +0.03, with z along the axis of Vzz. These counts move charge from anions to cations, so they compare only between sites with like neighbours, and to about 0.03 electron. A positive imbalance makes Vzz more positive, but uneven p orbitals, which aren't counted, often outweigh it.", "The gradient at Pd is what is left of large parts that cancel. In our repeats of gradients over 0.3 × 10²¹ V/m² that passed our other checks, our DFT code's and VASP's sizes differed by over a quarter at 3 of 36 sites of Pd.", "The gradient at Au is less sure than the known error says. Those of linear gold(I) were 11 to 38% too small, and those of square-planar gold(III) up to 1.9 mm/s off, most of all where the measured one is near zero.", "At Hf1, Hf2 and Pd, a coarser mesh of k-points may change the gradient by up to a quarter, or by 0.04 × 10²¹ V/m² where it is small.", "The remaining notes are on the crystal's structure and ground state.", "The crystal lies 12 meV per atom above another structure of this formula, one from OQMD in space group I4mm."]}, "run_times": {"this_property": ["Our DFT code, r²SCAN single point with electric field gradients (6 atoms, 3,840 k-points): 41 s on 16 vCPUs (Intel Xeon).", "Our DFT code, r²SCAN single point with electric field gradients on a coarser k-mesh as a check (6 atoms, 1,728 k-points): 88 s on 4 vCPUs (Intel Xeon).", "Our DFT code, r²SCAN single point (6 atoms, 945 k-points): 55 s on 4 vCPUs (Intel Xeon).", "Together these used 20 vCPU-minutes."]}}